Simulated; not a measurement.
{"formula": "HfZrAsP", "space_group": "P6_3mc", "property": "plasma frequency and Fermi velocity", "method": {"name": "r²SCAN", "program": "The DFT code and BoltzTraP2 26.3.1", "known_error": "In our tests on 28 metals, its plasma frequencies missed the measured ones by 13% in the median and were mostly too high, most of all in the magnets Fe and FeSn, at 1.7 and 2.6 times the measured."}, "notes": ["BoltzTraP2 interpolated the bands from 720 irreducible k-points. The sums over the Fermi surface are at 300 K, without spin–orbit coupling. The plasma frequency is Drude's, unscreened. All electrons are taken to have one mean free path λ, which isn't calculated. Correlations that make electrons heavier are left out."], "values": {"plasma_frequency_eV": 3.04, "rms_fermi_velocity_1e5_m_per_s": 5.22, "resistivity_times_mean_free_path_1e-16_ohm_m2": 30.2, "lowest_plasma_frequency_eV": 2.37, "highest_plasma_frequency_eV": 3.32, "resistivity_times_mean_free_path_along_best_axis_1e-16_ohm_m2": 26.1, "resistivity_times_mean_free_path_along_worst_axis_1e-16_ohm_m2": 44.4}, "structure": {"cell": {"a": 3.737, "c": 12.631}, "sites": [["Hf", "2b", "1/3", "2/3", 0], ["Zr", "2b", "1/3", "2/3", 0.2762], ["As", "2b", "1/3", "2/3", 0.6361], ["P", "2a", 0, 0, 0.3903]], "relaxed_in": "r²SCAN", "starting_structure": "a calculated one from the Open Quantum Materials Database"}, "ground_state": {"method": "r²SCAN", "program": "dft", "energy_above_hull_meV_per_atom": 0, "magnetic_order": "none"}, "notes_on_the_results": {"notes": ["The plasma frequency is 3.32 eV in the ab plane and 2.37 along c, with a root mean square of 3.04. On their own k-mesh, these sums have 0.25 states per eV and atom at the Fermi level.", "The resistivity times λ is 26.1 × 10⁻¹⁶ Ω m² in the ab plane and 44.4 along c, with a harmonic mean of 30.2."]}, "run_times": {"this_property": ["r²SCAN single point with band energies, 2 runs (8 atoms, 484 k-points): 24 s (bands at 60 k-points) and 34 s (bands at 144 k-points) on 4 vCPUs (AMD EPYC).", "r²SCAN single point with band energies, 5 runs (8 atoms, 484 k-points): from 10 s (bands at 325 k-points) to 23 s (bands at 320 k-points) on 16 vCPUs (AMD EPYC), summing to 97 s.", "BoltzTraP2, band interpolation and Boltzmann transport, 4 runs (8 atoms): from 7 s (7 bands, 60 irreducible k-points) to 9 s (7 bands, 720 irreducible k-points) on 4 vCPUs (Intel Xeon), summing to 33 s.", "Together these used 32 vCPU-minutes."]}}